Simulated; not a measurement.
{"formula": "Sc2AuGe2", "space_group": "P4/mbm", "property": "plasma frequency and Fermi velocity", "method": {"name": "r²SCAN", "program": "The DFT code and BoltzTraP2 26.3.1", "known_error": "In our tests on 28 metals, its plasma frequencies missed the measured ones by 13% in the median and were mostly too high, most of all in the magnets Fe and FeSn, at 1.7 and 2.6 times the measured."}, "notes": ["BoltzTraP2 interpolated the bands from 729 irreducible k-points. The sums over the Fermi surface are at 300 K, without spin–orbit coupling. The plasma frequency is Drude's, unscreened. All electrons are taken to have one mean free path λ, which isn't calculated. Correlations that make electrons heavier are left out."], "structure": {"cell": {"a": 6.768, "c": 4.032}, "sites": [["Sc", "4g", 0.173, 0.673, 0], ["Au", "2b", 0, 0, 0.5], ["Ge", "4h", 0.37, 0.87, 0.5]], "relaxed_in": "r²SCAN", "starting_structure": "a calculated one from the Alexandria database"}, "values": {"plasma_frequency_eV": 3.67, "rms_fermi_velocity_1e5_m_per_s": 4.61, "resistivity_times_mean_free_path_1e-16_ohm_m2": 17.5, "lowest_plasma_frequency_eV": 3.6, "highest_plasma_frequency_eV": 3.71, "resistivity_times_mean_free_path_along_best_axis_1e-16_ohm_m2": 15.8, "resistivity_times_mean_free_path_along_worst_axis_1e-16_ohm_m2": 18.4}, "ground_state": {"method": "r²SCAN", "program": "dft", "energy_above_hull_meV_per_atom": 44, "magnetic_order": "none"}, "notes_on_the_results": {"notes": ["The plasma frequency is 3.71 eV in the ab plane and 3.60 along c, with a root mean square of 3.67. On their own k-mesh, these sums have 0.45 states per eV and atom at the Fermi level.", "The resistivity times λ is 18.4 × 10⁻¹⁶ Ω m² in the ab plane and 15.8 along c, with a harmonic mean of 17.5."]}, "run_times": {"this_property": ["r²SCAN single point with band energies (10 atoms, 224 k-points, bands at 54 k-points): 13 s on 4 vCPUs (AMD EPYC).", "r²SCAN single point with band energies, 6 runs (10 atoms, 224 k-points): from 9 s (bands at 120 k-points) to 23 s (bands at 729 k-points) on 16 vCPUs (AMD EPYC), summing to 84 s.", "BoltzTraP2, band interpolation and Boltzmann transport, 4 runs (10 atoms, 7 bands): from 6 s (54 irreducible k-points) to 10 s (729 irreducible k-points) on 4 vCPUs (AMD EPYC), summing to 28 s.", "Together these used 25 vCPU-minutes."]}}